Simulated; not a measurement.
{"formula": "Cs4SrNp3O12", "space_group": "Im-3m", "property": "band gap", "method": {"name": "HSE06, without phonons or spin–orbit coupling", "program": "dft", "known_error": "We have no test on such magnets, and in our tests on four magnetic dioxides of actinides HSE06 missed the measured gap by 0.3 eV on average."}, "notes": ["Whether the gap is direct is judged in the zone of the magnetic cell, which is twice as large as the crystal's primitive cell and folds its bands.", "Spin–orbit coupling, which is left out, splits a partly filled f shell, and may change this gap markedly.", "The remaining notes are on the crystal's structure and ground state.", "A partly filled 5f shell has several states in r²SCAN, and a calculation can end in one that is up to 0.1 eV per atom above the lowest, with another gap and another ranking of the magnetic orders.", "The ground state's moments on neptunium are the spins alone, without the orbital moments that spin–orbit coupling brings. The real moments on neptunium, and their order, may be quite different, or they may vanish.", "r²SCAN puts the filled 5f levels of neptunium too high and the empty ones too low, so the real gap may be much wider than r²SCAN's, as it was by 1.5 to 2 eV in our tests of three dioxides.", "r²SCAN can choose the wrong magnetic order, or give one to a crystal that really has none."], "caution": "The crystal's structure or ground state is in some doubt; see the notes after the results.", "structure": {"cell": {"a": 8.853}, "sites": [["Cs", "8c", 0.25, 0.25, 0.25], ["Sr", "2a", 0, 0, 0], ["Np", "6b", 0, 0.5, 0.5], ["O", "12d", 0.25, 0, 0.5], ["O", "12e", 0.2848, 0, 0]], "relaxed_in": "r²SCAN", "starting_structure": "a calculated one from the Alexandria database"}, "values": {"band_gap_eV": 3.27, "gap_type": "direct", "least_direct_gap_eV": 3.27, "band_gap_with_spin_orbit_eV": null}, "ground_state": {"method": "r²SCAN", "program": "dft", "energy_above_hull_meV_per_atom": 30, "band_gap_eV": 1.71, "band_gap_with_spin_orbit_eV": 1.16, "magnetic_order": "antiferromagnetic"}, "notes_on_the_results": {"notes": ["HSE06 with spin–orbit coupling isn't set up here for magnets. The change that the coupling makes in r²SCAN would leave a gap of 2.73 eV, but what it does to this partly filled shell there needn't hold in HSE06.", "The remaining notes are on the crystal's structure and ground state.", "The ground state's band edges weren't searched for again with spin–orbit coupling, so its gap with that may be too wide."]}, "run_times": {"this_property": ["HSE06 single point with band energies, 2 runs (40 atoms, 3×3×3 k-mesh, bands at 4 k-points, spin-polarised): 10 to 11 min each on 32 vCPUs (Intel Xeon).", "PBEsol+U single point, 2 runs (40 atoms, 4 k-points, spin-polarised): 18 to 40 s each on 4 vCPUs (Intel Xeon).", "PBEsol+U search for the lowest filling of the orbitals (40 atoms, 4 k-points, spin-polarised, light settings): 26 s on 4 vCPUs (Intel Xeon).", "Together these used 11 vCPU-hours."]}}